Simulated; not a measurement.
{"formula": "AgZnAl2", "space_group": "P2/m", "property": "orbital make-up of the electronic states", "method": {"name": "r²SCAN, with Löwdin's projections of the states", "program": "our DFT code", "known_error": "In our tests on 61 crystals, our DFT code and VASP agreed within 0.05 eV on a centre and 1 point on a share nine times in ten, but another choice of orbitals often changes a share by 10 to 60% of itself, and typically moves a centre by 0.1 eV, or by 0.3 for an early metal's d and 0.7 for a metal's p."}, "notes": ["Our DFT code projects the states on free atoms' orbitals, made orthogonal by Löwdin's method, and our own script averages over energy, so counts and shares are approximate.", "A shell's centre is the mean energy of the middle 80% of its filled states, over all its element's atoms, and its marks are the means around their 10% and 90% points. Its count includes its share of the bonds, so a formally empty shell has one too.", "In our tests against measurement (in arXiv:1505.05245 and arXiv:2007.11150), r²SCAN put the d states of Zn and Cd 1.6 to 3.2 eV too high.", "Energies are from the Fermi level, and states are counted down to −12 eV, or −17 for Zn 3d and Al 3p. A shell may have gaps between its marks, so its centre is a mean and needn't be a level. Weight in a distant band can pull a mark far out, and the centre too.", "Densities of states are of both spins, and are converged to about 5%, except beside narrow peaks and in dips. Those at the Fermi level are averaged over about 0.1 eV, so beside a steep edge they take in its tail."], "caution": "Some of these results are doubtful; see the notes after them.", "structure": {"cell": {"a": 4.659, "b": 2.949, "c": 4.984, "beta": 111.37}, "sites": [["Ag", "1a", 0, 0, 0], ["Zn", "1f", 0, 0.5, 0.5], ["Al", "1e", 0.5, 0.5, 0], ["Al", "1g", 0.5, 0, 0.5]], "relaxed_in": "r²SCAN", "starting_structure": "a calculated one from the Alexandria database"}, "values": {"filled_shells": {"Ag 4d": {"electrons_per_atom": 9.8, "centre_eV": -5.92, "lower_mark_eV": -7.0, "upper_mark_eV": -4.5}, "Zn 3d": {"electrons_per_atom": 9.9, "centre_eV": -7.96, "lower_mark_eV": -8.3, "upper_mark_eV": -7.4}, "Al 3p": {"electrons_per_atom": 2.5, "centre_eV": -4.23, "lower_mark_eV": -8.5, "upper_mark_eV": -0.9}}, "states_at_the_fermi_level_per_eV_per_atom": 0.29, "mean_states_per_eV_per_atom_in_ranges_from_the_fermi_level": {"−1.5 to 0 eV": 0.31, "−0.3 to 0 eV": 0.3, "0 to 0.3 eV": 0.29, "0 to 1.5 eV": 0.3}, "shares_at_the_fermi_level_percent": {"Al 3p": 44, "Ag 4d": 5, "Zn 3d": 1, "the rest": 50}, "states_at_the_fermi_level_per_eV_per_atom_of_its_element": {"Ag 4d": 0.059, "Zn 3d": 0.011, "Al 3p": 0.26}}, "ground_state": {"method": "r²SCAN", "program": "our DFT code", "energy_above_hull_meV_per_atom": 44, "magnetic_order": "none"}, "notes_on_the_results": {"notes": ["Within 1.5 eV of the Fermi level the density of states, per eV and atom and averaged over about 0.1 eV, is highest (0.34) at −1.45 eV. Within 1.5 eV of the Fermi level it is lowest (0.29) at +0.05 eV.", "The rest of the states lies in shells that aren't named, such as most elements' outer s, or in no orbital, as between the atoms. At the Fermi level it is so large that the named shells are a poor description. Most metals' empty p shells aren't projected on, so their neighbours' counts and shares take in part of that weight.", "The remaining notes are on the crystal's structure and ground state.", "Another structure of this formula, one from Alexandria in space group R-3m, lies 14 meV per atom below the crystal."]}, "run_times": {"this_property": ["Our DFT code, r²SCAN single point with density of states (4 atoms, 768 k-points, 4,620-point k-mesh for the density of states): 11 s on 16 vCPUs (AMD EPYC)."]}}